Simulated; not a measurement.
{"formula": "C12H14I2N2", "space_group": "P2_1/c", "property": "orbital make-up of the electronic states", "method": {"name": "r²SCAN+rVV10, with Löwdin's projections of the states", "program": "our DFT code", "known_error": "In our tests on 61 crystals, our DFT code and VASP agreed within 0.05 eV on a centre and 1 point on a share nine times in ten, but another choice of orbitals often changes a share by 10 to 60% of itself, and typically moves a centre by 0.1 eV, or by 0.3 for an early metal's d and 0.7 for a metal's p."}, "notes": ["Our DFT code projects the states on free atoms' orbitals, made orthogonal by Löwdin's method, and our own script averages over energy, so counts and shares are approximate.", "A shell's centre is the mean energy of the middle 80% of its filled states, over all its element's atoms, and its marks are the means around their 10% and 90% points. Its count includes its share of the bonds, so a formally empty shell has one too.", "What a shell has below the lowest energy that is counted, as in the 2s bands of N, O and F, is left out, so its count can be short.", "Energies are from the valence-band top, and states are counted down to −12 eV. A shell may have gaps between its marks, so its centre is a mean and needn't be a level. Weight in a distant band can pull a mark far out, and the centre too.", "The shares of the highest filled and the lowest empty state are means over any states that are degenerate with them. Those within 0.3 eV can differ, since a flatter band nearby can outweigh that state.", "The rest of the states lies in shells that aren't named, such as most elements' outer s, or in no orbital, as between the atoms.", "These states are calculated without spin–orbit coupling, which would split I 5p.", "The remaining notes are on the crystal's structure and ground state.", "With spin–orbit coupling a gap in r²SCAN+rVV10 is usually too narrow, so it needn't be nearer the real one than the gap without."], "caution": "The crystal's structure or ground state is in some doubt; see the notes after the results.", "values": {"filled_shells": {"C 2p": {"electrons_per_atom": 2.7, "centre_eV": -5.79, "lower_mark_eV": -9.1, "upper_mark_eV": -2.5}, "H 1s": {"electrons_per_atom": 0.6, "centre_eV": -6.29, "lower_mark_eV": -9.1, "upper_mark_eV": -4.3}, "N 2p": {"electrons_per_atom": 2.4, "centre_eV": -6.55, "lower_mark_eV": -8.6, "upper_mark_eV": -2.9}, "I 5p": {"electrons_per_atom": 5.7, "centre_eV": -0.32, "lower_mark_eV": -0.5, "upper_mark_eV": -0.1}}, "shares_within_0.3_eV_of_the_valence_band_top_percent": {"I 5p": 94, "C 2p": 4, "the rest": 1}, "shares_within_0.3_eV_of_the_conduction_band_bottom_percent": {"C 2p": 68, "N 2p": 23, "I 5p": 4, "H 1s": 2, "the rest": 2}, "shares_of_the_highest_filled_state_percent": {"I 5p": 94, "C 2p": 5, "the rest": 1}, "shares_of_the_lowest_empty_state_percent": {"C 2p": 66, "N 2p": 24, "I 5p": 4, "H 1s": 3, "the rest": 3}}, "structure": {"cell": {"a": 6.159, "b": 7.868, "c": 14.256, "beta": 96.15}, "sites": [["C", "4e", 0.0899, 0.2069, 0.0288], ["C", "4e", 0.1355, 0.1703, 0.8692], ["C", "4e", 0.1724, 0.6635, 0.0908], ["C", "4e", 0.2777, 0.1169, 0.0555], ["C", "4e", 0.321, 0.0749, 0.8922], ["C", "4e", 0.399, 0.0481, 0.9868], ["H", "4e", -0.012, 0.2394, 0.579], ["H", "4e", 0.0685, 0.1954, 0.7973], ["H", "4e", 0.1185, 0.547, 0.1229], ["H", "4e", 0.2549, 0.6348, 0.0289], ["H", "4e", 0.2792, 0.732, 0.144], ["H", "4e", 0.3246, 0.1009, 0.1304], ["H", "4e", 0.4039, 0.0267, 0.8344], ["N", "4e", 0.0218, 0.2327, 0.937], ["I", "4e", 0.3317, 0.5772, 0.8229]], "relaxed_in": "r²SCAN+rVV10", "starting_structure": "a measured one from the Crystallography Open Database"}, "ground_state": {"method": "r²SCAN+rVV10", "program": "our DFT code", "energy_above_hull_meV_per_atom": 192, "magnetic_order": "none"}, "notes_on_the_results": {"notes": ["The remaining notes are on the crystal's structure and ground state.", "In our tests on crystals of molecules, so narrow a gap in r²SCAN+rVV10 was typically 25 to 40% narrower than HSE06's, which may itself be too narrow."]}, "run_times": {"this_property": ["Our DFT code, r²SCAN+rVV10 single point with density of states (60 atoms, 48 k-points, 252-point k-mesh for the density of states): 79 s on 16 vCPUs (AMD EPYC)."]}}